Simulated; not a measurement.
{"case": "Pt in place of Co at the interface of CoSi₂(111) on Si(111), type A", "method": "The results below are calculated by density functional theory, and not measured. Each follows the name of its functional. The learned potential PET-MAD relaxed 98 starting structures. From its lowest, r²SCAN in our DFT code (PAW, 500 eV, Gaussian smearing of 0.1 eV) relaxed 8 to 0.02 eV/Å on a shifted 3×3 k-mesh, and gave the listed sites' values on 6×6. The slab has a dipole correction. Its two ends are held, at the distance that PET-MAD's relaxation or else the clean cell gave, unless r²SCAN's stress across it was over 0.3 GPa and so reset that. HSE06, also in our DFT code, ran on the whole cell at r²SCAN's structures. Its value is its difference from r²SCAN on 4×4, added to r²SCAN's. Taking that on 3×3 instead moves the energies and shifts that are given by up to 0.02 eV. For 3 of HSE06's sites our DFT code warned that a state with a gap or unpaired electrons might lie lower, which wasn't pursued. Band edges are the bulk crystal's in the same functional, placed in the cell by the potential at its atoms. For the lower density, only each region's lowest site, and any undistorted rival of a distorted one, were relaxed again by r²SCAN in a wider cell, with spin where they had it and values on 3×3. The meshes leave a change of under about 0.03 eV between the densities unresolved. A site has spin only where a moment is given. Nothing has spin–orbit coupling.", "check_against_measurements": "This method failed its check against measurements: r²SCAN missed 14 segregation and partition energies at silicides and germanides by 0.46 eV (root mean square), against 0.28 eV for guessing zero, though nearly all of those rest on one study each and about half weren't at equilibrium. Its shifts at the lowest site missed 22 measured changes in the effective barrier, mostly at unknown densities of dopant, by 0.26 eV, against 0.29 eV for guessing no change, and had the right sign for only 11 of the 15 that were 0.1 eV or more. No measurement tested the segregation energy from the semiconductor's interior, which site is lowest, the barriers themselves, or any value in HSE06 or at the lower density.", "numerical_checks": "In 24 cases at contacts, r²SCAN single points in VASP came within 0.08 eV of our DFT code's for one segregation energy each and any shift, and a finer k-mesh moved those by up to 0.04 eV. A longer search found no lower site for that energy but for a form of Se in Si that only a dense sheet can take. A slab thinner by a fifth moved four dopants' energies at one contact by up to 0.07 eV from the semiconductor's interior and 0.13 eV from the metal's.", "limits": "This is one ordered interface at 0 K, with one dopant atom in each cell. It has no steps, dislocations, vacancies, clusters or second phases, which can dominate a real sample, and nothing tests whether so much of the dopant would dissolve.", "interface": "Calculated figures here are r²SCAN's, unless another method is named. CoSi₂ (fluorite type, space group Fm-3m, with a = 5.32 Å before straining) is laid with its (111) face on Si(111), and its [1 0 −1] direction along the semiconductor's [1 0 −1]. The semiconductor has r²SCAN's own lattice, and the contact is strained to fit it, by +2.4% both along that direction and across it. That leaves it under a mean tension of 5.6 GPa, which a relaxed film lacks. That stress lowers a dopant's energy inside the contact by about 0.18 eV for each 5 Å³ that it adds, and does the opposite for one that shrinks the crystal. The Si ends in a plane of 4 Si. The next plane has 4 Si, and the one over it 4 Co. The bonds from the semiconductor to the contact, up to 1.2 times the sum of the covalent radii, are 4 Si–Si of 2.61 Å and 4 Si–Co of 2.33 Å. In type A the two crystals have the same orientation. Each Co atom at the interface has eight Si neighbours. The silicide has slid about 0.4 Å off the symmetric site, so the Si–Co bonds lean by 10°. The slab has 29 Å of the semiconductor under 16 Å of the contact. The contact's far face is held on the strained crystal's sites, and is bare. Hydrogen closes every bond of the semiconductor's far face. The learned potential PET-MAD searched over where each crystal ends and how the two lie, with single atoms of Co and Si added or removed, and r²SCAN relaxed 4 of its lowest structures. The lowest of those was taken. Short anneals with that potential then found no lower arrangement of the same atoms. The search may have missed a lower structure, and kept only abrupt ones, so any mixing or further reaction of the two crystals is left out. The structure wasn't compared with a measured one.", "definitions": "The segregation energy is that of the cell with Pt on the lowest site found at the interface, less that with it on the lowest found in one side's interior, both in place of Co. It is negative where the dopant prefers the interface, which reaches from about 3.1 Å under the boundary to 2.9 Å over it. The boundary is the height at which Si, below, meets CoSi₂. The energies in sites count from that lowest site at the interface. Every cell is neutral and has one dopant, so in an interior too the dopants form a sheet. Its carriers can pass to the other side, 1 to 2 nm away, so that reference isn't a bulk crystal's at a set Fermi level. The shift is the doped cell's barrier for electrons less the clean cell's, from the electrostatic potential at the deep atoms of each side, so that it includes any band bending in the first 1 to 2 nm. The barrier for holes changes by as much the other way. A barrier lies between the Fermi level and a band edge of bulk Si, and is negative where the Fermi level is in that band. Pt was also tried in place of Si or as an interstitial, with DFT only where the potential put that near the lowest. Sites that replace different atoms are compared at the chemical potentials that the crystals Si and CoSi₂ set.", "warnings": ["In r²SCAN the fit leaves CoSi₂ under a mean tension of 5.6 GPa, which can move a misfitting dopant's energy there by tenths of an eV from a relaxed film's.", "Some of these results are doubtful; see the notes after them."], "dopant_density_in_1e14_per_cm2": 1.95, "segregation_energy_eV": {"from the interior of CoSi₂": {"r2SCAN": 0.49, "HSE06": 0.54}}, "electron_barrier_shift_eV": {"r2SCAN": -0.01, "HSE06": 0.03}, "lowest_site_at_the_interface": {"relaxed_in": "r2SCAN", "place": "the second atomic layer of CoSi₂", "sort": "in place of Co", "height_over_the_boundary_A": 1.2, "neighbours": "8 Si at 2.38 to 2.60 Å", "replaces_atom": 89}, "barriers_eV": {"r2SCAN": {"clean": {"for electrons": 0.26, "for holes": 0.51}, "doped": {"for electrons": 0.25, "for holes": 0.52}}, "HSE06": {"clean": {"for electrons": 0.3, "for holes": 0.86}, "doped": {"for electrons": 0.33, "for holes": 0.83}}}, "at_a_lower_density_in_r2SCAN": {"dopant_density_in_1e14_per_cm2": 0.65, "segregation_energy_eV": {"from the interior of CoSi₂": 0.46}, "electron_barrier_shift_eV": -0.02, "neighbours_at_the_interface": "8 Si at 2.40 to 2.58 Å"}, "over_all_sorts_of_site_in_r2SCAN": {"lowest_sort": {"at the interface": "in place of Si", "inside Si": "in place of Si", "inside CoSi₂": "in place of Co"}, "segregation_energy_eV": {"from the interior of Si": -1.47, "from the interior of CoSi₂": 0.24}, "electron_barrier_shift_eV": 0.35}, "sites": [{"relaxed_in": "r2SCAN", "place": "the interior of Si", "sort": "in place of Si", "height_over_the_boundary_A": -14.5, "neighbours": "4 Si at 2.33 to 2.36 Å", "replaces_atom": 36, "moment_muB": {"r2SCAN": 0.4}, "counts_as_the_interface": false, "energy_eV": {"r2SCAN": 1.21}}, {"relaxed_in": "r2SCAN", "place": "the second atomic layer of Si", "sort": "in place of Si", "height_over_the_boundary_A": -1.8, "neighbours": "5 Si at 2.37 to 2.45 Å", "replaces_atom": 71, "counts_as_the_interface": true, "energy_eV": {"r2SCAN": -0.26, "HSE06": 0.0}, "electron_barrier_shift_eV": {"r2SCAN": 0.35, "HSE06": 0.6}}, {"relaxed_in": "r2SCAN", "place": "the second atomic layer of CoSi₂", "sort": "in place of Co", "height_over_the_boundary_A": 1.2, "neighbours": "8 Si at 2.38 to 2.60 Å", "replaces_atom": 89, "counts_as_the_interface": true, "energy_eV": {"r2SCAN": 0.0, "HSE06": 0.0}, "electron_barrier_shift_eV": {"r2SCAN": -0.01, "HSE06": 0.03}}, {"relaxed_in": "r2SCAN", "place": "the interior of CoSi₂", "sort": "in place of Co", "height_over_the_boundary_A": 7.4, "neighbours": "8 Si at 2.46 to 2.48 Å", "replaces_atom": 113, "counts_as_the_interface": false, "energy_eV": {"r2SCAN": -0.49, "HSE06": -0.54}}], "change_in_an_electrons_potential_energy": {"about": "In r²SCAN, with the dopant on that lowest site: the median over the other atoms in slices of 4 Å, against the deep atoms of Si.", "height_over_the_boundary_A": [-30, -27, -22, -17, -14, -10, -6, -1, 2, 6, 10, 14, 17], "eV": [0.0, 0.0, 0.0, 0.0, 0.0, 0.0, -0.02, -0.12, -0.09, -0.03, 0.01, 0.01, 0.01]}, "structures": {"about": "Cartesian positions in Å, both relaxed in r²SCAN. The doped one has the lowest site at the interface, and began from PET-MAD's relaxed structure. Atoms count from 1.", "cell": [[7.6993, 0.0, 0.0], [-3.8496, 6.6678, 0.0], [0.0, 0.0, 61.8573]], "boundary_z": 38.2, "held_atoms": [1, 2, 8, 9, 15, 16, 22, 23, 29, 30, 31, 32, 120, 122, 123, 131, 133, 134, 142, 144, 145, 153, 155, 156], "clean": ["Si -1.918 3.330 7.995", "Si 0.006 4.441 8.755", "Si 0.004 4.441 11.109", "Si 1.928 5.553 11.896", "Si 1.926 5.554 14.252", "Si -3.850 6.665 15.038", "Si -3.852 6.666 17.396", "Si -3.843 6.663 7.995", "Si 1.931 1.107 8.755", "Si 1.929 1.107 11.109", "Si 3.853 2.219 11.896", "Si 3.850 2.220 14.252", "Si -1.925 3.331 15.038", "Si -1.927 3.332 17.396", "Si 1.931 3.330 7.995", "Si 3.856 4.441 8.755", "Si 3.854 4.441 11.109", "Si -1.921 5.553 11.896", "Si -1.924 5.554 14.252", "Si 0.000 6.665 15.038", "Si -0.002 6.666 17.395", "Si 0.006 6.663 7.995", "Si 5.781 1.107 8.755", "Si 5.779 1.108 11.109", "Si 0.003 2.219 11.896", "Si 0.001 2.220 14.252", "Si 1.925 3.331 15.038", "Si 1.923 3.332 17.396", "H -1.919 3.330 6.500", "H -3.844 6.664 6.500", "H 1.931 3.329 6.500", "H 0.006 6.664 6.500", "Si 1.922 1.110 18.181", "Si 1.919 1.111 20.539", "Si 3.844 2.222 21.325", "Si 3.841 2.223 23.682", "Si -1.934 3.335 24.468", "Si -1.936 3.336 26.825", "Si -0.011 4.447 27.611", "Si -0.012 4.449 29.969", "Si 1.912 5.561 30.754", "Si -0.003 4.444 18.182", "Si -0.005 4.444 20.539", "Si 1.919 5.556 21.325", "Si 1.917 5.557 23.682", "Si -3.859 6.669 24.468", "Si -3.860 6.670 26.825", "Si 1.913 1.113 27.611", "Si 1.912 1.115 29.969", "Si 3.837 2.227 30.754", "Si 5.771 1.110 18.181", "Si 5.769 1.111 20.539", "Si -0.006 2.222 21.325", "Si -0.008 2.223 23.682", "Si 1.916 3.335 24.468", "Si 1.914 3.336 26.825", "Si 3.838 4.447 27.611", "Si 3.837 4.449 29.969", "Si -1.938 5.561 30.754", "Si 3.847 4.444 18.182", "Si 3.844 4.444 20.539", "Si -1.931 5.556 21.325", "Si -1.933 5.557 23.682", "Si -0.009 6.669 24.468", "Si -0.011 6.669 26.825", "Si 5.763 1.113 27.611", "Si 5.762 1.115 29.969", "Si -0.013 2.227 30.754", "Si 1.914 5.564 33.113", "Si -0.011 0.008 33.895", "Si 3.776 6.631 36.254", "Si 1.899 1.107 37.165", "Si 0.305 0.221 39.043", "Si 3.839 2.230 33.113", "Si -1.936 3.342 33.895", "Si 5.701 3.297 36.254", "Si -0.026 4.441 37.165", "Si -1.620 3.554 39.043", "Si -1.935 5.564 33.113", "Si 3.839 0.008 33.895", "Si -0.073 6.630 36.254", "Si 5.748 1.107 37.165", "Si 4.155 0.220 39.043", "Si -0.010 2.230 33.113", "Si 1.914 3.342 33.895", "Si 1.852 3.297 36.254", "Si 3.823 4.441 37.165", "Si 2.230 3.554 39.043", "Co 4.144 4.660 39.467", "Si 4.146 4.662 41.868", "Si 0.280 2.428 40.339", "Co 2.226 5.775 42.581", "Si 2.256 5.758 44.889", "Si -1.622 3.551 43.322", "Co 6.068 1.326 39.467", "Si 6.071 1.328 41.868", "Si -1.645 5.762 40.339", "Co 4.151 2.441 42.581", "Si 4.181 2.424 44.889", "Si 0.303 0.217 43.322", "Co 0.294 4.660 39.467", "Si 0.297 4.662 41.868", "Si 4.129 2.428 40.339", "Co -1.624 5.775 42.581", "Si -1.594 5.758 44.889", "Si 2.228 3.551 43.322", "Co 2.219 1.326 39.467", "Si 2.221 1.328 41.868", "Si 2.205 5.762 40.339", "Co 0.301 2.441 42.581", "Si 0.331 2.424 44.889", "Si 4.153 0.217 43.322", "Co 4.182 0.200 45.617", "Si 4.180 0.199 47.913", "Si 4.183 4.644 46.325", "Co 2.259 1.308 48.629", "Si 2.256 1.310 50.935", "Si 2.263 5.751 49.333", "Co 0.334 2.420 51.631", "Si 0.346 2.414 53.923", "Si 4.185 0.196 52.371", "Co -1.579 3.525 54.640", "Si 2.271 1.302 55.357", "Co 2.257 3.534 45.617", "Si 2.255 3.533 47.913", "Si 6.108 1.310 46.325", "Co 0.334 4.642 48.629", "Si 0.331 4.644 50.935", "Si 4.188 2.417 49.333", "Co -1.591 5.754 51.631", "Si -1.578 5.748 53.923", "Si 2.261 3.529 52.371", "Co 0.346 0.191 54.640", "Si 0.346 4.636 55.357", "Co 0.332 0.200 45.617", "Si 0.330 0.199 47.913", "Si 0.334 4.644 46.325", "Co 6.109 1.308 48.629", "Si 6.106 1.310 50.935", "Si -1.587 5.751 49.333", "Co 4.183 2.420 51.631", "Si 4.196 2.414 53.923", "Si 0.336 0.195 52.371", "Co 2.271 3.525 54.640", "Si 6.120 1.302 55.357", "Co -1.593 3.534 45.617", "Si -1.595 3.533 47.913", "Si 2.259 1.310 46.325", "Co 4.184 4.642 48.629", "Si 4.181 4.644 50.935", "Si 0.338 2.417 49.333", "Co 2.259 5.754 51.631", "Si 2.271 5.748 53.923", "Si -1.589 3.529 52.371", "Co 4.196 0.191 54.640", "Si 4.196 4.636 55.357"], "doped": ["Si -1.918 3.330 7.891", "Si 0.006 4.441 8.650", "Si -0.003 4.437 11.004", "Si 1.921 5.549 11.791", "Si 1.914 5.546 14.147", "Si -3.862 6.657 14.933", "Si -3.870 6.654 17.290", "Si -3.843 6.663 7.891", "Si 1.931 1.107 8.650", "Si 1.922 1.103 11.004", "Si 3.846 2.215 11.791", "Si 3.838 2.212 14.147", "Si -1.937 3.323 14.933", "Si -1.945 3.320 17.290", "Si 1.931 3.330 7.891", "Si 3.856 4.441 8.650", "Si 3.847 4.437 11.004", "Si -1.929 5.549 11.791", "Si -1.936 5.546 14.148", "Si -0.013 6.657 14.933", "Si -0.020 6.654 17.291", "Si 0.006 6.663 7.891", "Si 5.781 1.107 8.650", "Si 5.772 1.104 11.004", "Si -0.004 2.215 11.791", "Si -0.011 2.212 14.147", "Si 1.912 3.323 14.933", "Si 1.905 3.320 17.290", "H -1.919 3.330 6.396", "H -3.844 6.664 6.396", "H 1.931 3.329 6.396", "H 0.006 6.664 6.396", "Si 1.903 1.098 18.076", "Si 1.896 1.095 20.434", "Si 3.819 2.206 21.219", "Si 3.811 2.203 23.576", "Si -1.965 3.314 24.363", "Si -1.972 3.312 26.721", "Si -0.048 4.424 27.504", "Si -0.053 4.424 29.861", "Si 1.871 5.533 30.653", "Si -0.022 4.431 18.076", "Si -0.029 4.428 20.434", "Si 1.895 5.539 21.219", "Si 1.888 5.536 23.576", "Si -3.889 6.647 24.363", "Si -3.896 6.644 26.721", "Si 1.879 1.087 27.505", "Si 1.876 1.084 29.862", "Si 3.798 2.197 30.654", "Si 5.753 1.098 18.076", "Si 5.745 1.095 20.434", "Si -0.031 2.206 21.220", "Si -0.038 2.203 23.578", "Si 1.885 3.314 24.364", "Si 1.879 3.311 26.722", "Si 3.802 4.422 27.510", "Si 3.798 4.420 29.869", "Si -1.977 5.532 30.656", "Si 3.828 4.431 18.075", "Si 3.821 4.428 20.432", "Si -1.956 5.539 21.218", "Si -1.963 5.536 23.575", "Si -0.040 6.648 24.358", "Si -0.047 6.645 26.714", "Si 5.725 1.087 27.502", "Si 5.719 1.084 29.858", "Si -0.054 2.196 30.629", "Si 1.869 5.535 33.014", "Si -0.057 -0.012 33.789", "Si 3.769 6.639 36.151", "Si 1.911 1.102 37.085", "Si 0.350 0.359 38.938", "Si 3.797 2.197 33.015", "Si -1.970 3.303 33.790", "Si 5.709 3.281 36.153", "Si -0.019 4.447 37.086", "Si -1.461 3.496 38.938", "Si -1.981 5.531 33.018", "Si 3.792 -0.025 33.801", "Si -0.070 6.628 36.167", "Si 5.751 1.103 37.098", "Si 4.203 0.230 38.950", "Si -0.058 2.196 32.978", "Si 1.856 3.302 33.771", "Si 1.811 3.269 36.127", "Si 3.774 4.407 36.911", "Si 2.178 3.505 38.915", "Pt 4.209 4.679 39.342", "Si 4.193 4.676 41.937", "Si 0.335 2.443 40.341", "Co 2.268 5.789 42.565", "Si 2.283 5.773 44.880", "Si -1.570 3.559 43.327", "Co 6.115 1.334 39.423", "Si 6.120 1.343 41.859", "Si -1.514 5.820 40.336", "Co 4.195 2.450 42.564", "Si 4.209 2.437 44.879", "Si 0.348 0.237 43.328", "Co 0.350 4.677 39.419", "Si 0.342 4.669 41.861", "Si 4.174 2.352 40.335", "Co -1.575 5.789 42.564", "Si -1.564 5.774 44.880", "Si 2.267 3.559 43.328", "Co 2.276 1.338 39.419", "Si 2.262 1.343 41.860", "Si 2.177 5.812 40.335", "Co 0.346 2.453 42.562", "Si 0.359 2.439 44.878", "Si 4.199 0.230 43.332", "Co 4.210 0.214 45.618", "Si 4.204 0.206 47.913", "Si 4.211 4.657 46.322", "Co 2.283 1.316 48.628", "Si 2.265 1.313 50.932", "Si 2.286 5.758 49.333", "Co 0.342 2.422 51.630", "Si 0.346 2.414 53.923", "Si 4.194 0.197 52.372", "Co -1.579 3.525 54.640", "Si 2.271 1.302 55.357", "Co 2.285 3.548 45.614", "Si 2.279 3.541 47.911", "Si 6.136 1.324 46.322", "Co 0.358 4.649 48.627", "Si 0.340 4.647 50.932", "Si 4.210 2.425 49.332", "Co -1.583 5.756 51.630", "Si -1.578 5.748 53.923", "Si 2.268 3.532 52.373", "Co 0.346 0.191 54.640", "Si 0.346 4.636 55.357", "Co 0.360 0.214 45.613", "Si 0.354 0.207 47.911", "Si 0.361 4.657 46.323", "Co 6.133 1.316 48.627", "Si 6.115 1.313 50.931", "Si -1.564 5.759 49.333", "Co 4.191 2.422 51.630", "Si 4.196 2.414 53.923", "Si 0.344 0.198 52.374", "Co 2.271 3.525 54.640", "Si 6.121 1.302 55.357", "Co -1.566 3.549 45.613", "Si -1.571 3.540 47.910", "Si 2.286 1.324 46.323", "Co 4.208 4.649 48.628", "Si 4.189 4.647 50.932", "Si 0.361 2.424 49.333", "Co 2.266 5.756 51.630", "Si 2.271 5.748 53.923", "Si -1.581 3.532 52.373", "Co 4.196 0.191 54.640", "Si 4.196 4.636 55.357"]}, "notes_on_the_results": {"warnings": ["At the interface r²SCAN puts Pt 0.26 eV lower in place of Si, so the main values aren't those of its lowest site.", "In r²SCAN Pt lies lower inside CoSi₂ than on any site that was found at the interface."]}, "run_times": ["r²SCAN relaxation in our DFT code, 12 runs (156 to 157 atoms): 192 to 473 s each on 16 vCPUs (AMD EPYC).", "search of the dopant's sites with the learned potential PET-MAD (156 atoms): 563 s on 16 vCPUs (AMD EPYC).", "r²SCAN single point in our DFT code, 15 runs (2 to 156 atoms): 3 to 499 s each on 16 vCPUs (AMD EPYC, Intel Xeon).", "r²SCAN single point in our DFT code, 4 runs (156 to 468 atoms): 375 to 905 s each on 32 vCPUs (AMD EPYC).", "HSE06 single point in our DFT code, 8 runs (156 atoms): 217 to 476 s each on 32 vCPUs (AMD EPYC).", "HSE06 single point in our DFT code (2 atoms): 7 s on 16 vCPUs (AMD EPYC).", "HSE06 single point in our DFT code (3 atoms): 32 s on 16 vCPUs (AMD EPYC).", "r²SCAN relaxation in our DFT code, 3 runs (468 atoms): 659 to 820 s each on 32 vCPUs (AMD EPYC).", "r²SCAN band edges of a bulk crystal in our DFT code, 2 runs (2 atoms): 5 s each on 16 vCPUs (AMD EPYC).", "HSE06 band edges of a bulk crystal in our DFT code (2 atoms): 7 s on 16 vCPUs (AMD EPYC)."]}